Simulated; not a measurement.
{"formula": "PbAl2Ti2O8", "space_group": "P-3", "property": "orbital make-up of the electronic states", "method": {"name": "r²SCAN, with Löwdin's projections of the states", "program": "our DFT code", "known_error": "In our tests on 61 crystals, our DFT code and VASP agreed within 0.05 eV on a centre and 1 point on a share nine times in ten, but another choice of orbitals often changes a share by 10 to 60% of itself, and typically moves a centre by 0.1 eV, or by 0.3 for an early metal's d and 0.7 for a metal's p."}, "notes": ["Our DFT code projects the states on free atoms' orbitals, made orthogonal by Löwdin's method, and our own script averages over energy, so counts and shares are approximate.", "A shell's centre is the mean energy of the middle 80% of its filled states, over all its element's atoms, and its marks are the means around their 10% and 90% points. Its count includes its share of the bonds, so a formally empty shell has one too.", "What a shell has below the lowest energy that is counted, as in the 2s bands of N, O and F, is left out, so its count can be short.", "Energies are from the valence-band top, and states are counted down to −12 eV, or −17 for Pb 6s. A shell may have gaps between its marks, so its centre is a mean and needn't be a level. Weight in a distant band can pull a mark far out, and the centre too.", "The shares of the highest filled and the lowest empty state are means over any states that are degenerate with them. Those within 0.3 eV can differ, since a flatter band nearby can outweigh that state.", "The rest of the states lies in shells that aren't named, such as most elements' outer s, or in no orbital, as between the atoms. Most metals' empty p shells aren't projected on, so their neighbours' counts and shares take in part of that weight.", "These states are calculated without spin–orbit coupling, which would split Pb 6p.", "The remaining notes are on the crystal's structure and ground state.", "In a wide-gap oxide of Ti, V, Nb, Ta, Mo or W, the gap in r²SCAN is typically 0 to 15% below the measured edge of absorption, by our tests.", "With spin–orbit coupling a gap in r²SCAN is usually too narrow, so it needn't be nearer the real one than the gap without."], "structure": {"cell": {"a": 5.474, "c": 7.727}, "sites": [["Pb", "1a", 0, 0, 0], ["Al", "2d", "1/3", "2/3", 0.272], ["Ti", "2d", "1/3", "2/3", 0.7235], ["O", "2d", "1/3", "2/3", 0.4966], ["O", "6g", 0.0069, 0.3928, 0.1945]], "relaxed_in": "r²SCAN", "starting_structure": "a calculated one, made by putting other elements into a structure from the Materials Project or the Crystallography Open Database and relaxing it with the learned potential PET-OMat"}, "values": {"filled_shells": {"Pb 6s": {"electrons_per_atom": 1.9, "centre_eV": -5.0, "lower_mark_eV": -6.4, "upper_mark_eV": -0.2}, "Pb 6p": {"electrons_per_atom": 0.8, "centre_eV": -2.86, "lower_mark_eV": -3.8, "upper_mark_eV": -1.6}, "Al 3p": {"electrons_per_atom": 0.7, "centre_eV": -3.07, "lower_mark_eV": -4.0, "upper_mark_eV": -1.4}, "Ti 3d": {"electrons_per_atom": 2.0, "centre_eV": -2.68, "lower_mark_eV": -4.1, "upper_mark_eV": -1.1}, "O 2p": {"electrons_per_atom": 5.0, "centre_eV": -2.12, "lower_mark_eV": -4.0, "upper_mark_eV": -0.6}}, "shares_within_0.3_eV_of_the_valence_band_top_percent": {"O 2p": 75, "Pb 6s": 16, "Ti 3d": 4, "Al 3p": 1, "the rest": 4}, "shares_within_0.3_eV_of_the_conduction_band_bottom_percent": {"Ti 3d": 71, "O 2p": 12, "Pb 6p": 10, "Al 3p": 3, "the rest": 4}, "shares_of_the_highest_filled_state_percent": {"O 2p": 74, "Pb 6s": 16, "Ti 3d": 1, "the rest": 9}, "shares_of_the_lowest_empty_state_percent": {"Ti 3d": 66, "Pb 6p": 20, "O 2p": 9, "Al 3p": 2, "the rest": 3}}, "ground_state": {"method": "r²SCAN", "program": "our DFT code", "energy_above_hull_meV_per_atom": 86, "magnetic_order": "none"}, "run_times": {"this_property": ["Our DFT code, r²SCAN single point with density of states (13 atoms, 144 k-points, 1,008-point k-mesh for the density of states): 14 s on 16 vCPUs (Intel Xeon)."]}}